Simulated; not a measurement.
{"formula": "Ge3As2P", "space_group": "C2/m", "property": "band gap under pressure", "method": {"name": "r²SCAN+rVV10, from cells of slightly less and more volume with the shape and atoms relaxed, at 0 K", "program": "dft", "known_error": "In our tests of r²SCAN on nine mostly stiff crystals without moments, the gap's dE/d ln V was on average 1.0 eV from the measured one and its dE/dP 7 meV per GPa, though a soft crystal's error per GPa can be many times that."}, "notes": ["Its molecules, chains or layers are only weakly bound to one another, so the modulus, and any slope per GPa, is rough."], "caution": "Some of these results are doubtful; see the notes after them.", "structure": {"cell": {"a": 15.849, "b": 3.729, "c": 9.532, "beta": 103.24}, "sites": [["Ge", "4i", 0.0681, 0, 0.0917], ["Ge", "4i", 0.2554, 0, 0.7089], ["Ge", "4i", 0.3701, 0, 0.5746], ["As", "4i", 0.0331, 0, 0.3329], ["As", "4i", 0.3419, 0, 0.9564], ["P", "4i", 0.339, 0, 0.3229]], "relaxed_in": "r²SCAN+rVV10", "starting_structure": "a calculated one from the Open Quantum Materials Database"}, "values": {"gap_slope_with_pressure_meV_per_GPa": null, "gap_slope_with_log_volume_eV": null, "least_direct_gap_slope_with_log_volume_eV": null, "hydrostatic_bulk_modulus_GPa": 23.2}, "ground_state": {"method": "r²SCAN+rVV10", "program": "dft", "energy_above_hull_meV_per_atom": 1, "band_gap_eV": 0.65, "magnetic_order": "none"}, "notes_on_the_results": {"notes": ["With 2% less and more volume (steps of 0.02 in ln V), and the shape and atoms relaxed, the pressure changes by +0.51 and −0.42 GPa, which is a bulk modulus of 23.2 GPa. Each 1% of volume changes a by 0.72%, b by 0.03% and c by 0.45%, and the angles too.", "The r²SCAN+rVV10 gap changes by −52 meV when squeezed and by +74 meV when stretched. Those make no single slope. The squeezed side alone gives a dE/d ln V of 2.61 eV and the stretched side 3.70, and neither counts as a result.", "The least direct gap changes by −49 meV when squeezed and by +70 meV when stretched. Those make no single slope. The squeezed side alone gives a dE/d ln V of 2.45 eV and the stretched side 3.50, and neither counts as a result.", "The remaining notes are on the crystal's structure and ground state.", "At its size, the gap in r²SCAN+rVV10 is typically 20 to 40% too narrow, by our tests, and can be under half the real one."]}, "run_times": {"this_property": ["r²SCAN+rVV10 relaxation in a fixed cell, 7 runs (12 atoms, 144 k-points): from 13 s (3 steps) to 19 s (5 steps) on 16 vCPUs (AMD EPYC), summing to 1.9 min.", "r²SCAN+rVV10 single point with band energies, 3 runs (12 atoms, bands at 62 k-points): from 10 s (108 k-points) to 11 s (96 k-points) on 16 vCPUs (AMD EPYC), summing to 31 s.", "Together these used 38 vCPU-minutes."]}}